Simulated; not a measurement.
{"conductor": "CoAl (CsCl type)", "space_group": "Pm-3m (221)", "shape": "a free-standing (111) film with both faces ending in Al", "atoms_in_the_bare_cut's_repeat": "Al8Co7", "nominal_thickness_nm_at_PBEsol's_lattice": 1.22, "series": ["The (111) films of CoAl (CsCl type) with both faces ending in Al", "Conductors' bare films of about 1.15 nm in thickness"], "about": "The ballistic conductance counts the channels that are open along the current, with the atoms at rest. It's the most that this perfect periodic structure could pass, with ideal contacts, and isn't a resistivity: a real line conducts far less once it's longer than a mean free path, and roughness can scatter its surface's states most.", "method": "Plane-wave PAW DFT in VASP, in PBEsol, r²SCAN and RPBE, at 450 eV, with the datasets Al and Co, about 15 Å of vacuum and no dipole correction. The structure is PBEsol's, and in r²SCAN and RPBE it's scaled evenly to that method's own bulk volume, without being relaxed again. The self-consistent run, which gives the work function, has a Gaussian smearing of 0.06 eV, and k-points that span 60 Å or more. In its fixed potential we took the bands and their slopes at 685 k-points in PBEsol, on a mesh that is 3 times as fine near the Fermi level. Our own script then continued each level linearly across its cell of that mesh, found the chemical potential at 300 K, and averaged the number of open channels over the electrons' energies. The bulk's values are calculated likewise, along the same direction. The nominal thickness is that of a layer that holds the conductor's atoms at the bulk's mean volume for an atom. The excess energy is at 0 K, over as much of the bulk crystal as its atoms make, with the rest as Al metal. That is a lower bound, as the conductor may form a richer compound before it can stand beside that element. 1 fΩ m² is 10⁻¹⁵ Ω m², and one quantum is 77.5 µS.", "structure_found_by": "It's a flat cut through the crystal. It keeps PBEsol's bulk lattice along its plane, in the shortest repeat. PBEsol relaxed all its atoms, both as cut and from a shaken start with no symmetry. The shaken one ended no lower, to within 6 meV, so PBEsol then relaxed the other. Longer repeats and other packings weren't searched, so it needn't be the lowest form, and a real film might reconstruct or break up. PBEsol's relaxation has 0.1 eV of smearing, and k-points that span 40 Å or more. With those it also tried a start with parallel moments and one with mixed signs. No moment of 0.1 μB stayed that lowers the cell by 3 meV, so the final runs start with no spin.", "tests": "Our sums gave free electrons' exact conductance within 1% in one, two and three dimensions, but they can miscount at a node or a small gap, usually upwards, unless the mesh there is very fine. Several metals' bulk conductances are within about 1% of those that a second code, our DFT code, gave by another method, and CoSi's and CuAl2's within 3%. A finer mesh moved most tested bulks' by at most about 1%. In seven films, of Cu, Ru, Mo, NiAl, MoP, CoSi and NbAs, a cutoff of 600 eV, 5 Å more vacuum, denser k-points or a finer mesh for the bands moved r²SCAN's conductance by at most 1.1%, its excess energy by 0.4% and its work function by 0.03 eV (0.7%). ", "lab_check": "The conductance hasn't been checked against measurements. The work functions missed our check, on 24 clean faces of ten elements, in films of 1.5 nm or more, against Derry, Kern and Worth's recommended values (as arXiv:1902.07811 quotes them). On average r²SCAN's were 0.28 eV (5.9%) off, PBEsol's 0.20 eV (4.2%) and RPBE's 0.41 eV (8.7%), mostly too low, where our mark was 5%. Their changes between faces were 38 to 43% off, against a mark of 35%, though about 89% had the right sign.", "results": {"PBEsol": {"ballistic_conductance_along": {"[10-1]": {"in_quanta_of_2e2_over_h_per_nm_of_width": 8.28, "per_area_of_the_cross_section_per_fOhm_m2": 0.525, "the_bulk's_per_fOhm_m2": 0.436, "over_the_bulk's": 1.2, "quanta_with_the_chemical_potential_shifted_by_eV": {"-0.2": 10.0, "-0.1": 10.1, "+0.1": 7.73, "+0.2": 7.37}, "conductivity_over_the_bulk's_if_all_states_had_one_lifetime": 0.997}, "[1-21]": {"in_quanta_of_2e2_over_h_per_nm_of_width": 8.38, "per_area_of_the_cross_section_per_fOhm_m2": 0.531, "the_bulk's_per_fOhm_m2": 0.447, "over_the_bulk's": 1.19, "quanta_with_the_chemical_potential_shifted_by_eV": {"-0.2": 9.97, "-0.1": 10.2, "+0.1": 7.85, "+0.2": 7.42}, "conductivity_over_the_bulk's_if_all_states_had_one_lifetime": 0.997}}, "density_of_states_at_the_chemical_potential_per_eV_and_atom_of_the_conductor": 0.415, "the_bulk's_density_of_states": 0.343, "work_function_eV": 4.6, "excess_energy_eV_per_atom": 0.227, "excess_energy_per_nominal_surface_J_m2": 1.97}, "r²SCAN": {"lengths_scaled_by": 0.9994, "ballistic_conductance_along": {"[10-1]": {"in_quanta_of_2e2_over_h_per_nm_of_width": 8.91, "per_area_of_the_cross_section_per_fOhm_m2": 0.565, "the_bulk's_per_fOhm_m2": 0.379, "over_the_bulk's": 1.49, "quanta_with_the_chemical_potential_shifted_by_eV": {"-0.2": 10.4, "-0.1": 11.0, "+0.1": 7.71, "+0.2": 7.1}, "conductivity_over_the_bulk's_if_all_states_had_one_lifetime": 1.08}, "[1-21]": {"in_quanta_of_2e2_over_h_per_nm_of_width": 9.03, "per_area_of_the_cross_section_per_fOhm_m2": 0.572, "the_bulk's_per_fOhm_m2": 0.387, "over_the_bulk's": 1.48, "quanta_with_the_chemical_potential_shifted_by_eV": {"-0.2": 10.2, "-0.1": 11.0, "+0.1": 7.81, "+0.2": 7.19}, "conductivity_over_the_bulk's_if_all_states_had_one_lifetime": 1.08}}, "density_of_states_at_the_chemical_potential_per_eV_and_atom_of_the_conductor": 0.507, "the_bulk's_density_of_states": 0.299, "work_function_eV": 4.69, "excess_energy_eV_per_atom": 0.236, "excess_energy_per_nominal_surface_J_m2": 2.06}, "RPBE": {"lengths_scaled_by": 1.0172, "ballistic_conductance_along": {"[10-1]": {"in_quanta_of_2e2_over_h_per_nm_of_width": 8.2, "per_area_of_the_cross_section_per_fOhm_m2": 0.511, "the_bulk's_per_fOhm_m2": 0.419, "over_the_bulk's": 1.22, "quanta_with_the_chemical_potential_shifted_by_eV": {"-0.2": 9.74, "-0.1": 10.2, "+0.1": 7.58, "+0.2": 7.13}, "conductivity_over_the_bulk's_if_all_states_had_one_lifetime": 0.998}, "[1-21]": {"in_quanta_of_2e2_over_h_per_nm_of_width": 8.3, "per_area_of_the_cross_section_per_fOhm_m2": 0.517, "the_bulk's_per_fOhm_m2": 0.429, "over_the_bulk's": 1.21, "quanta_with_the_chemical_potential_shifted_by_eV": {"-0.2": 9.66, "-0.1": 10.2, "+0.1": 7.69, "+0.2": 7.18}, "conductivity_over_the_bulk's_if_all_states_had_one_lifetime": 0.998}}, "density_of_states_at_the_chemical_potential_per_eV_and_atom_of_the_conductor": 0.467, "the_bulk's_density_of_states": 0.374, "work_function_eV": 4.47, "excess_energy_eV_per_atom": 0.197, "excess_energy_per_nominal_surface_J_m2": 1.65}}, "agreement_on_the_conductance_per_area": {"[10-1]": {"range_across_methods_as_percent_of_their_mean": 10, "it_is": "above the bulk's in every method"}, "[1-21]": {"range_across_methods_as_percent_of_their_mean": 10, "it_is": "above the bulk's in every method"}}, "inside_the_film": {"about": "In PBEsol. The shares of the conductance along [10-1] weigh each state by its projections on the atoms' spheres, which favour d orbitals.", "layers": 15, "spacings_of_the_top_layers_in_the_bulk_and_here_A": [[0.815, 0.882], [0.815, 0.651], [0.815, 0.934]], "percent_of_the_conductance_by_layer_from_the_top": [["Al", 2.0], ["Co", 21.1], ["Al", 0.9], ["Co", 11.5], ["Al", 0.4], ["Co", 9.3], ["Al", 0.5], ["Co", 8.8], ["Al", 0.5], ["Co", 9.3], ["Al", 0.4], ["Co", 11.5], ["Al", 0.9], ["Co", 21.1], ["Al", 2.0]]}, "structure_in_PBEsol": {"repeat_A": [[3.9926, 0.0, 0.0], [1.9963, 3.4577, 0.0]], "currents'_directions": {"[10-1]": [1.0, 0.0, 0.0], "[1-21]": [0.0, -1.0, 0.0]}, "atoms_A": [["Al", 1.996, 1.153, 7.505], ["Co", 3.993, 2.305, 8.387], ["Al", 0.0, 0.0, 9.037], ["Co", 1.996, 1.153, 9.972], ["Al", 3.993, 2.305, 10.754], ["Co", 0.0, 0.0, 11.572], ["Al", 1.996, 1.153, 12.387], ["Co", 3.993, 2.305, 13.2], ["Al", 0.0, 0.0, 14.013], ["Co", 1.996, 1.153, 14.828], ["Al", 3.993, 2.305, 15.646], ["Co", 0.0, 0.0, 16.428], ["Al", 1.996, 1.153, 17.363], ["Co", 3.993, 2.305, 18.013], ["Al", 0.0, 0.0, 18.895]]}, "run_times": ["PBEsol relaxation of a bulk crystal, in VASP, 3 runs (1 to 2 atoms): 5 to 7 s each on 16 vCPUs (AMD EPYC).", "PBEsol bands of a bulk crystal, in VASP (2 atoms): 82 s on 16 vCPUs (AMD EPYC).", "r²SCAN relaxation of a bulk crystal, in VASP, 4 runs (1 to 2 atoms): 12 to 30 s each on 16 vCPUs (AMD EPYC).", "r²SCAN bands of a bulk crystal, in VASP (2 atoms): 194 s on 16 vCPUs (AMD EPYC).", "RPBE relaxation of a bulk crystal, in VASP, 4 runs (1 to 2 atoms): 6 to 12 s each on 16 vCPUs (AMD EPYC).", "RPBE bands of a bulk crystal, in VASP (2 atoms): 70 s on 16 vCPUs (AMD EPYC).", "PBEsol relaxation of a film, in VASP, 3 runs (15 atoms): 157 to 531 s each on 16 vCPUs (AMD EPYC, Intel Xeon).", "PBEsol single point of a film, in VASP, 2 runs (15 atoms): 264 to 293 s each on 16 vCPUs (AMD EPYC, Intel Xeon).", "PBEsol bands of a film, in VASP (15 atoms): 2,621 s on 16 vCPUs (AMD EPYC).", "PBEsol single point of a bulk crystal, in VASP, 2 runs (1 to 2 atoms): 5 to 23 s each on 16 vCPUs (AMD EPYC).", "r²SCAN bands of a film, in VASP (15 atoms): 4,019 s on 16 vCPUs (AMD EPYC).", "r²SCAN single point of a bulk crystal, in VASP, 2 runs (1 to 2 atoms): 20 to 175 s each on 16 vCPUs (AMD EPYC, Intel Xeon).", "RPBE bands of a film, in VASP (15 atoms): 2,089 s on 16 vCPUs (AMD EPYC).", "RPBE single point of a bulk crystal, in VASP, 2 runs (1 to 2 atoms): 16 to 37 s each on 16 vCPUs (AMD EPYC, Intel Xeon)."]}